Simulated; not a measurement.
{"material": "amorphous In₅₃Zn₂₈Ga₁₉ oxide", "family": "amorphous oxide semiconductors", "design": {"base": "In", "second": "Zn", "second_percent": 28, "third": "Ga", "third_percent": 19, "fourth": null, "fourth_percent": 0}, "nominal_atomic_percent": {"Ga": 8.05, "In": 22.46, "O": 57.63, "Zn": 11.86}, "method": "One cell of this glass, which learned potentials quenched from the melt and DFT then relaxed. One cell's values scatter about the glass's. Springs kept the hot anions from pairing. So fast a quench leaves more disorder than a real glass has, and the composition may really crystallise or unmix. VASP then calculated the cells in r²SCAN+rVV10 at one k-point, without spin. A cell counts as relaxed if no force is over 0.15 eV/Å. A learned potential proposes how the ions follow a strain or a field, and directions in which it slides are pinned. That can leave one cell's modulus a fifth too high. The moduli are Voigt's averages, an upper bound. Neighbours are counted within 1.32 times the cation's usual distance to its three nearest anions, and their means are over the cations. The mean bond length averages each kind of bond's median. The formation energy is from the elements' crystals and molecules, whose runs had their own cutoff and k-meshes, with no correction. The electrons' responses are plain r²SCAN's. The spectrum is of independent electrons on a finer mesh, with the empty bands raised by HSE06's shift. Tauc's line is fitted where α is 30,000 to 200,000 per cm, and no gap is given where it ends well below the cells' lowest transitions. The index is at 633 nm, from ε∞ in a finite field, with that spectrum's dispersion.", "check_against_measurements": {"summary": "Against measurements on dense films and bulk glasses of oxides and oxynitrides, this method's mean error, and its root-mean-square error in a change, were: density 1% low and 5% (45 cases); Young's modulus 18% low and 21% (29 cases); index 1% high and 3% (34 cases); dielectric constant κ 3% low and 37% (76 cases); Tauc gap 13% low and 23% (31 cases, and 1 with no value). Over amorphous materials of all sorts, they were 1% high and 2% for 50 bond lengths, and 1% high and 13% for 53 coordination numbers. No formation energy or thermal conductivity was compared.", "properties": {"density": {"bar": "met", "least_change_taken_as_resolved": "12%"}, "Young's modulus": {"bar": "missed, with an error in a change of 21% (23% among films), against a bar of 11% and 64% for predicting no change", "least_change_taken_as_resolved": "26%"}, "refractive index": {"bar": "missed, with an error in a change of 4.1% among films, against a bar of 3.5% and 19% for predicting no change", "least_change_taken_as_resolved": "7%"}, "dielectric constant κ": {"bar": "missed, with an error in a change of 37% (45% among films), against a bar of 15% and 90% for predicting no change", "least_change_taken_as_resolved": "57%"}, "mean bond length": {"bar": "missed, with an error in a change of 2.7% among films, against a bar of 2% and 22% for predicting no change", "least_change_taken_as_resolved": "4%"}, "mean coordination number": {"bar": "missed, with an error in a change of 13% (15% among films), against a bar of 10% and 69% for predicting no change", "least_change_taken_as_resolved": "17%"}}}, "atoms_in_the_cell": {"Ga": 8, "In": 22, "O": 56, "Zn": 11}, "density_g_per_cm3": 6.444, "youngs_modulus_gpa": 99.055, "mean_coordination": 5.122, "mean_bond_length_angstrom": 2.08, "formation_energy_ev_per_atom": -1.765, "bulk_modulus_gpa": 102.594, "shear_modulus_gpa": 36.986, "failures": [], "structure_from_the_learned_potential": {"cubic_cell_side_angstrom": 10.7, "positions_angstrom": {"Ga": [[2.913, 3.218, 8.957], [1.147, 5.037, 10.69], [5.178, 1.609, 6.575], [7.138, 6.841, 9.847], [1.431, 5.443, 7.367], [7.297, 4.161, 1.851], [4.652, 4.64, 6.553], [9.326, 6.9, 7.53]], "In": [[7.862, 0.701, 1.732], [2.267, 2.225, 5.916], [9.267, 6.672, 1.783], [10.587, 10.132, 7.173], [10.372, 0.977, 4.436], [10.617, 3.629, 2.865], [10.416, 2.704, 8.183], [2.79, 8.312, 6.624], [0.389, 9.507, 2.197], [5.638, 9.782, 9.274], [6.226, 7.583, 6.953], [5.148, 2.789, 3.562], [4.362, 5.44, 1.013], [7.193, 4.269, 8.522], [6.249, 8.247, 1.851], [2.543, 4.971, 4.229], [0.982, 8.045, 9.94], [3.415, 9.736, 0.769], [8.222, 8.548, 4.466], [7.748, 3.229, 5.4], [0.33, 1.16, 0.224], [2.773, 0.492, 3.435]], "O": [[1.091, 10.147, 4.093], [6.433, 5.35, 0.711], [3.96, 3.64, 5.145], [6.045, 3.469, 6.839], [6.691, 4.278, 3.728], [6.475, 9.239, 5.571], [4.484, 8.352, 7.833], [4.355, 0.479, 10.152], [1.021, 3.486, 1.037], [2.031, 7.031, 8.114], [7.456, 7.059, 3.177], [1.556, 4.226, 6.005], [8.129, 7.164, 6.159], [1.933, 10.109, 6.989], [1.017, 4.357, 8.885], [3.663, 4.255, 2.584], [8.722, 3.493, 7.227], [3.584, 2.002, 7.623], [1.453, 2.295, 3.865], [5.831, 6.025, 8.731], [9.232, 2.68, 4.103], [9.541, 2.219, 10.012], [6.113, 0.502, 7.697], [2.394, 7.181, 4.862], [3.455, 4.774, 7.929], [3.798, 3.412, 10.564], [4.195, 9.607, 3.019], [6.386, 1.585, 4.982], [7.19, 8.439, 8.721], [9.039, 4.62, 1.844], [10.01, 7.977, 3.305], [10.427, 9.671, 0.156], [0.32, 1.536, 6.507], [2.449, 9.384, 9.648], [1.555, 1.804, 9.216], [4.158, 1.585, 2.255], [9.87, 0.75, 2.224], [1.89, 0.504, 1.416], [7.361, 10.608, 10.588], [7.974, 7.764, 0.526], [9.222, 10.163, 5.473], [6.67, 2.417, 1.774], [8.909, 0.171, 8.152], [2.032, 8.333, 1.665], [0.733, 5.461, 3.339], [7.11, 9.886, 2.946], [4.736, 6.838, 2.632], [3.909, 0.879, 5.239], [5.161, 6.201, 5.748], [6.663, 2.747, 9.696], [0.033, 6.467, 0.235], [10.118, 8.375, 8.39], [8.508, 5.903, 8.892], [5.061, 8.414, 0.173], [2.761, 6.03, 10.565], [10.697, 6.317, 6.46]], "Zn": [[3.167, 7.904, 3.182], [3.854, 6.607, 8.947], [7.602, 10.485, 6.698], [7.879, 1.362, 9.311], [5.576, 10.371, 4.264], [5.971, 6.091, 3.997], [0.332, 6.871, 4.634], [2.755, 0.304, 8.657], [8.768, 9.351, 9.759], [5.275, 2.068, 0.131], [2.784, 2.735, 1.474]]}}, "structure_relaxed_by_dft": {"cubic_cell_side_angstrom": 10.659, "positions_angstrom": {"Ga": [[2.884, 3.2, 8.938], [1.111, 5.002, 10.657], [5.205, 1.642, 6.579], [7.079, 6.856, 9.822], [1.442, 5.418, 7.34], [7.276, 4.149, 1.85], [4.634, 4.639, 6.576], [9.283, 6.868, 7.494]], "In": [[7.832, 0.684, 1.723], [2.276, 2.215, 5.883], [9.184, 6.658, 1.767], [10.578, 10.087, 7.152], [10.347, 0.963, 4.426], [10.602, 3.624, 2.872], [10.351, 2.666, 8.156], [2.796, 8.288, 6.574], [0.358, 9.468, 2.184], [5.615, 9.75, 9.217], [6.194, 7.555, 6.919], [5.151, 2.742, 3.564], [4.336, 5.349, 0.985], [7.18, 4.267, 8.541], [6.152, 8.232, 1.862], [2.598, 4.969, 4.216], [0.96, 8.002, 9.905], [3.386, 9.693, 0.728], [8.179, 8.501, 4.446], [7.744, 3.262, 5.39], [0.311, 1.19, 0.235], [2.789, 0.44, 3.419]], "O": [[1.104, 10.065, 4.073], [6.421, 5.333, 0.681], [3.982, 3.605, 5.155], [6.05, 3.49, 6.843], [6.67, 4.263, 3.729], [6.46, 9.204, 5.564], [4.475, 8.378, 7.796], [4.32, 0.47, 10.09], [0.999, 3.43, 1.028], [2.029, 7.03, 8.074], [7.384, 7.031, 3.161], [1.566, 4.213, 5.953], [8.078, 7.078, 6.11], [1.956, 10.098, 6.907], [0.975, 4.338, 8.849], [3.669, 4.172, 2.582], [8.704, 3.53, 7.214], [3.584, 1.998, 7.588], [1.487, 2.25, 3.835], [5.782, 6.026, 8.681], [9.238, 2.696, 4.123], [9.46, 2.241, 10.003], [6.145, 0.53, 7.7], [2.399, 7.151, 4.829], [3.409, 4.762, 7.926], [3.766, 3.384, 10.553], [4.211, 9.506, 2.947], [6.427, 1.589, 5.003], [7.182, 8.43, 8.655], [9.022, 4.606, 1.858], [9.954, 7.939, 3.286], [10.37, 9.659, 0.151], [0.331, 1.532, 6.47], [2.404, 9.353, 9.583], [1.526, 1.784, 9.167], [4.201, 1.512, 2.236], [9.834, 0.75, 2.236], [1.897, 0.525, 1.406], [7.289, 10.57, 10.546], [7.909, 7.79, 0.544], [9.21, 10.093, 5.454], [6.661, 2.404, 1.79], [8.927, 0.223, 8.127], [1.989, 8.302, 1.607], [0.795, 5.448, 3.293], [7.08, 9.846, 2.945], [4.675, 6.756, 2.593], [3.96, 0.854, 5.188], [5.071, 6.207, 5.724], [6.586, 2.75, 9.676], [10.652, 6.439, 0.236], [10.077, 8.349, 8.351], [8.466, 5.905, 8.886], [5.024, 8.324, 0.113], [2.727, 6.006, 10.539], [0.015, 6.31, 6.426]], "Zn": [[3.115, 7.834, 3.119], [3.834, 6.665, 8.953], [7.607, 10.473, 6.661], [7.804, 1.367, 9.264], [5.553, 10.342, 4.271], [5.908, 6.055, 3.985], [0.338, 6.837, 4.595], [2.756, 0.306, 8.59], [8.726, 9.333, 9.716], [5.246, 2.024, 0.188], [2.76, 2.652, 1.496]]}}, "run_times": ["melt and quench on the learned potential PET-MAD-S 1.6 (with VASP's single points, to correct its pressure), 6 runs (97 to 99 atoms): 3,626 to 4,106 s each on 16 vCPUs (AMD EPYC).", "r²SCAN+rVV10 relaxation in VASP, 6 runs (97 to 99 atoms): 4,097 to 8,162 s each on 16 vCPUs (AMD EPYC).", "r²SCAN response to a field in VASP, 4 runs (97 to 99 atoms): 2,912 to 4,640 s each on 16 vCPUs (AMD EPYC).", "r²SCAN+rVV10 force constants in VASP, 4 runs (97 to 99 atoms): 1,692 to 6,811 s each on 16 vCPUs (AMD EPYC, Intel Xeon).", "r²SCAN+rVV10 elastic constants in VASP, 6 runs (97 to 99 atoms): 2,502 to 7,382 s each on 16 vCPUs (AMD EPYC, Intel Xeon).", "HSE06 levels in VASP, 4 runs (97 to 99 atoms): 401 to 431 s each on 16 vCPUs (AMD EPYC).", "r²SCAN optical spectrum in VASP, 4 runs (97 to 99 atoms): 2,032 to 3,268 s each on 16 vCPUs (AMD EPYC)."]}